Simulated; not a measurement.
{"formula": "Fe7P4", "space_group": "P-6m2", "property": "relaxed structure and formation energy", "method": {"name": "r²SCAN", "program": "dft", "known_error": "On magnetic metals in our tests, it missed measured formation enthalpies by 0.08 eV per atom and volumes by 2% on average. Its competing phases and elements may have used any of our builds. Put on one zero, their energies agreed within 0.13 meV per atom in nine of ten, but about one magnetic run in fifty ended in another state."}, "notes": ["A learned potential took the relaxation's first steps, and DFT finished it. No distortion of lower symmetry was looked for, except any that an order of spins or orbitals brings, so the crystal may be unstable against one.", "The hull is built from a list of measured and predicted phases of these elements, in the same method. Most of those were relaxed by a learned potential and then loosely by DFT, which in a few left the potential's cell as it was.", "In our tests the cohesive energies of 22 transition metals missed by 0.4 eV per atom on average, and a compound carries its elements' errors in proportion.", "The states at the Fermi level are averaged over about 0.1 eV.", "A label such as Fe1 counts that element's sites, in the structure's order.", "Our list of phases has no other structure of this formula, so none was compared.", "r²SCAN puts the magnetic metals Cr, Fe and Co too low in energy beside many of their compounds, so one that has been made can seem unstable, most of all where that element is among its competing phases. In our tests, the formation energies of CoSb, Co₂P, Zr₂Co, HfCo₂, FeGe, FeSi and Cr₃Si lay about 0.1 to 0.2 eV per atom above measured ones, but those of Pt's alloys with Cr or Fe (CrPt₃, FePt, FePt₃ and Fe₃Pt) lay about as far below.", "r²SCAN can give a metal moments that are too large, or that the real one lacks, and can choose the wrong order."], "caution": "Some of these results are doubtful; see the notes after them.", "structure": {"cell": {"a": 6.58, "c": 3.395}, "sites": [["Fe", "1a", 0, 0, 0], ["Fe", "3j", 0.5408, 0.4592, 0], ["Fe", "3k", 0.1997, 0.8003, 0.5], ["P", "1c", "1/3", "2/3", 0], ["P", "3k", 0.8246, 0.1754, 0.5]], "relaxed_in": "r²SCAN", "before_relaxation": {"source": "a calculated one from the Alexandria database", "space_group": "P-6m2", "cell": {"a": 6.884, "c": 3.012}, "sites": [["Fe", "1a", 0, 0, 0], ["Fe", "3j", 0.535, 0.465, 0], ["Fe", "3k", 0.1877, 0.8123, 0.5], ["P", "1c", "1/3", "2/3", 0], ["P", "3k", 0.82, 0.18, 0.5]]}}, "values": {"formation_energy_eV_per_atom": -0.25, "energy_above_hull_meV_per_atom": 98, "cohesive_energy_eV_per_atom": 4.45, "band_gap_eV": 0.0, "states_at_fermi_level_per_eV_per_atom": 0.38, "unenhanced_sommerfeld_coefficient_mJ_per_K2_per_mol_of_atoms": 0.91, "density_g_per_cm3": 6.72, "volume_Å3_per_atom": 11.57, "magnetic_order": "antiferromagnetic", "kind_of_order_is_decided_in_this_method": true, "net_moment_μB_per_formula_unit": 0.0, "dimensions_of_bonding": 3, "is_polar": false, "nearest_neighbours_Å": {"Fe–P": 2.15}, "neighbours": {"Fe1": "6 P at 2.62 Å and 6 Fe at 2.84 Å [FeP₆ trigonal prism]", "Fe2": "5 P (1 at 2.36 and 4 at 2.37 Å) and 6 Fe (2 at 2.48 and 4 at 2.68 Å)", "Fe3": "4 P (2 at 2.15 and 2 at 2.28 Å) and 8 Fe (2 at 2.64, 4 at 2.68 and 2 at 2.84 Å) [FeP₄ tetrahedron, angles 96 to 113°]", "P1": "9 Fe (6 at 2.28 and 3 at 2.36 Å)", "P2": "8 Fe (2 at 2.15, 4 at 2.37 and 2 at 2.62 Å)"}, "lowest_mixture_of_other_formulas": [{"formula": "Fe3P", "space_group": "I-4", "share_of_atoms": 0.545, "formation_energy_eV_per_atom": -0.264, "structure_is_from": "the Materials Project"}, {"formula": "FeP", "space_group": "Pnma", "share_of_atoms": 0.455, "formation_energy_eV_per_atom": -0.45, "structure_is_from": "the Materials Project"}], "energy_above_that_mixture_meV_per_atom": 98}, "notes_on_the_results": {"notes": ["Through its 6 P, Fe1 shares faces with 2 Fe, edges with 12 Fe, and corners with 12 Fe (Fe–P–Fe 144°). Through its 5 P, Fe2 shares edges with 10 Fe, and corners with 16 Fe (Fe–P–Fe 120 to 144°). Through its 4 P, Fe3 shares edges with 8 Fe, and corners with 14 Fe (Fe–P–Fe 96 to 141°).", "The formation energy is relative to ferromagnetic bcc Fe and black P (measured enthalpies usually start from red P or else from white P, which lies higher).", "In its magnetic order, a distortion shifts atoms by up to 0.08 Å, which is averaged out in the structure that is given."]}, "run_times": {"relaxation_and_ground_state": ["The learned potential PET-OMat, first guess at the structure, which DFT may not use (11 atoms): 10 s on 4 vCPUs (AMD EPYC).", "r²SCAN single point, 21 runs (11 atoms): from 11 s (297 k-points, light settings) to 47 s (297 k-points, spin-polarised, light settings) on 4 vCPUs, summing to 7.5 min.", "r²SCAN single point, 18 runs (spin-polarised): from 8 s (22 atoms, 162 k-points, light settings) to 48 s (22 atoms, 330 k-points) on 16 vCPUs (AMD EPYC), summing to 6.5 min.", "r²SCAN relaxation, 7 runs (spin-polarised): from 14 s (11 atoms, 432 k-points, 6 steps) to 2.8 min (22 atoms, 162 k-points, 15 steps) on 16 vCPUs (AMD EPYC), summing to 5.6 min.", "r²SCAN single point, 4 runs (11 atoms, spin-polarised, light settings): from 42 s to 83 s (both of those: 297 k-points) on 4 vCPUs (Intel Xeon), summing to 4.3 min.", "r²SCAN single point (22 atoms, 162 k-points, spin-polarised, light settings): 40 s on 16 vCPUs (AMD EPYC).", "r²SCAN single point with band energies (22 atoms, 486 k-points, bands at 126 k-points, spin-polarised): 66 s on 16 vCPUs (AMD EPYC).", "Together these used 4.5 vCPU-hours."]}}